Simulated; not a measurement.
{"formula": "Nb3VSn2C2", "space_group": "P3m1", "property": "surface energy and work function", "of": {"face": "(1 0 -1 0)", "terminations": ["Sn (out of Nb2Sn), with NbV (out of NbVSn) at 0.93 Å and 2 C at 1.87 Å beneath it as cut", "Sn (out of NbVSn), with 2 Nb (out of Nb2Sn) at 0.93 Å and 2 C at 1.87 Å beneath it as cut"]}, "method": {"name": "r²SCAN on a slab", "program": "dft", "known_error": "In our r²SCAN tests, work functions were 0.2 eV too low on average and up to 0.7 (37 faces of 16 crystals), and five elements' mean surface energies within 21% of measurement; compounds' are untested."}, "notes": ["The surface stress is rough: in our test on one face of a metal, it went from 0.8 to 1.9 N/m with the mesh and the thickness.", "The cut isn't flat, but goes round some atoms.", "The slab's two sides differ, so its energy and stress are their means, and any pair of numbers is in the order of the terminations.", "The slab is bare and stoichiometric. A learned potential (PET-OMat) chose its cut and starting positions, from which r²SCAN relaxed it, with its middle held. A reconstruction may have been missed, and no other thickness was tried.", "The values leave out spin–orbit coupling.", "The remaining notes are on the crystal's structure and ground state.", "r²SCAN puts grey tin, the reference for Sn, about 0.1 eV per atom too far below white tin, the metal (against the real difference in Mehl et al., arXiv:2010.07168). So a metal's formation energy can be about 0.1 eV too high for each Sn atom, as our fit to measured intermetallics also finds, with a wide scatter. That changes its energy above the hull only where elemental Sn is a competing phase."], "structure": {"cell": {"a": 3.234, "c": 13.538}, "sites": [["Nb", "1a", 0, 0, 0], ["Nb", "1a", 0, 0, 0.344], ["Nb", "1b", "1/3", "2/3", 0.514], ["V", "1b", "1/3", "2/3", 0.8476], ["Sn", "1a", 0, 0, 0.6866], ["Sn", "1b", "1/3", "2/3", 0.1725], ["C", "1c", "2/3", "1/3", 0.4291], ["C", "1c", "2/3", "1/3", 0.9149]], "relaxed_in": "r²SCAN", "starting_structure": "a calculated one from the Open Quantum Materials Database", "slab": {"atoms": 32, "thickness_A": 11.2, "surface_cell": {"a": 3.23, "b": 13.54, "gamma": 90.0}}}, "values": {"mean_surface_energy_J_per_m2": 1.72, "work_function_eV": [3.75, 3.75], "mean_tensile_surface_stress_averaged_over_directions_N_per_m": 2.4, "outer_atoms_move_out_from_slab_middle_A": [{"Sn": -0.05}, {"Sn": 0.03}]}, "ground_state": {"method": "r²SCAN", "program": "dft", "energy_above_hull_meV_per_atom": 22, "magnetic_order": "none"}, "notes_on_the_results": {"notes": ["The cut breaks 18.3 Nb–Nb (2.96 to 3.23 Å), 9.1 Sn–Sn (3.23 Å), 6.9 Nb–C (2.19 Å), 6.9 Nb–Sn (2.98 to 2.99 Å), 4.6 Nb–V (2.78 Å), 4.6 V–V (3.23 Å), 2.3 V–C (2.08 Å) and 2.3 V–Sn (2.87 Å) bonds per nm², for the two new faces together."]}, "run_times": {"this_property": ["The learned potential PET-OMat, first guess at the structure, which DFT may not use (8 atoms): 7 s on 4 vCPUs (AMD EPYC).", "The learned potential PET-OMat, screening and relaxations of candidate slabs, 3 runs (at most 112 atoms): from 63 s (1 face) to 4.0 min (14 faces) on 16 vCPUs (AMD EPYC), summing to 6.4 min.", "r²SCAN relaxation in a fixed cell, 2 runs (8 atoms, 144 k-points, cell with vacuum, 4 steps): 27 to 29 s each on 4 vCPUs (Intel Xeon).", "r²SCAN relaxation in a fixed cell, 2 runs (32 atoms, 36 k-points, cell with vacuum): 50 s (5 steps) and 1.7 min (7 steps) on 16 vCPUs (AMD EPYC).", "r²SCAN single point, 5 runs (8 atoms): from 24 s (289 k-points, cell with vacuum) to 3.8 min (1,632 k-points) on 4 vCPUs (Intel Xeon), summing to 9.2 min.", "r²SCAN single point, 2 runs (32 atoms, 68 k-points, cell with vacuum): 42 to 65 s each on 16 vCPUs (AMD EPYC).", "Together these used 3.6 vCPU-hours.", "These runs were for 4 cuts of its faces together."]}}